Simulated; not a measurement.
{"formula": "PdPtCuGe", "space_group": "F-43m", "property": "Bader charges", "method": {"name": "r²SCAN, with Bader's analysis of the density", "program": "our DFT code", "known_error": "In our tests on over 100 crystals, our DFT code's and VASP's mean charges of an element differed by 0.01 e in the median, and by about 0.3 e at most, in perchlorates, where our DFT code's match a calculation with all the electrons."}, "notes": ["A Bader charge is not an oxidation state: in a salt it's usually smaller, and in an alloy it also counts how the atoms share the space.", "Our own script averages the atoms' charges, and gives any maximum of the density on a bond between two like atoms of a non-metal or metalloid to those atoms.", "Electrons between the atoms, as in an electride, count as an atom's unless the density has a maximum there.", "The values leave out spin–orbit coupling."], "structure": {"cell": {"a": 6.077}, "sites": [["Pd", "4a", 0, 0, 0], ["Pt", "4b", 0.5, 0.5, 0.5], ["Cu", "4c", 0.25, 0.25, 0.25], ["Ge", "4d", 0.75, 0.75, 0.75]], "relaxed_in": "r²SCAN", "starting_structure": "a calculated one from the Alexandria database"}, "values": {"mean_charges_e": {"Pd": -0.22, "Pt": -0.69, "Cu": 0.34, "Ge": 0.57}, "mean_basin_volumes_Å3": {"Pd": 15.1, "Pt": 18.0, "Cu": 10.4, "Ge": 12.5}}, "ground_state": {"method": "r²SCAN", "program": "our DFT code", "energy_above_hull_meV_per_atom": 107, "magnetic_order": "none"}, "run_times": {"this_property": ["Our DFT code, r²SCAN single point with Bader charges (4 atoms, 16×16×16 k-mesh): 17 s on 4 vCPUs (AMD EPYC)."]}}